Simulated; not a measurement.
{"formula": "Cd4As2Br3", "space_group": "Pa-3", "property": "relaxed structure and ground state", "method": {"name": "PBE", "program": "dft", "in_general": "The crystal is relaxed with density functional theory in a plane-wave PAW code, using PBE, a GGA functional, with spin. DFT starts from a learned potential's guess (PET-MAD or PET-OMat) where that lies near the starting structure, and from the starting structure too where the guess goes far. A few collinear magnetic orders are tried wherever a moment survives, and the relaxation keeps the starting symmetry unless such an order lowers it. All this is at 0 K, for perfectly ordered crystals, without zero-point energy, spin–orbit coupling, a Hubbard U or long-range dispersion forces."}, "structure": {"cell": {"a": 12.943}, "sites": [["Cd", "8c", 0.2233, 0.2233, 0.2233], ["Cd", "24d", 0.0119, 0.7493, 0.4691], ["As", "8c", 0.1078, 0.1078, 0.1078], ["As", "8c", 0.4455, 0.4455, 0.4455], ["Br", "24d", 0.0706, 0.7295, 0.6822]], "relaxed_in": "PBE", "starting_structure": "a measured one from the Crystallography Open Database", "before_relaxation": {"space_group": "Pa-3", "cell": {"a": 12.625}, "sites": [["Cd", "8c", 0.2197, 0.2197, 0.2197], ["Cd", "24d", 0.0124, 0.7491, 0.4737], ["As", "8c", 0.1024, 0.1024, 0.1024], ["As", "8c", 0.4452, 0.4452, 0.4452], ["Br", "24d", 0.0683, 0.738, 0.6875]]}}, "values": {"volume_Å3_per_atom": 30.11, "density_g_per_cm3": 5.14, "formation_energy_eV_per_atom": -0.517, "band_gap_eV": 0.98, "least_direct_gap_eV": 0.98, "magnetic_order": "none"}, "measured": ["Measured at 150 K: a = 12.625 Å (Kars et al., Acta Crystallographica E, 2014; COD 2239407). The relaxed volume is 7.8% larger. In the measured cell, the relaxed fractional coordinates put every atom within 0.13 Å of its measured place."], "notes_on_the_results": {"notes": ["Relaxed Cd₄As₂Br₃: space group Pa-3, 72 atoms in the primitive cell, 30.11 Å³ per atom, 5.14 g/cm³", "Neighbours: Cd1 has 1 As at 2.59 Å and 3 Br at 2.79 Å [CdAsBr₃, with angles of 91 and 125°]. Cd2 has 2 As at 2.60 and 2.62 Å and 2 Br at 2.87 and 2.99 Å [CdAs₂Br₂, with angles of 84 to 140°]. As1 has 4 Cd (1 at 2.59 and 3 at 2.60 Å). As2 has 1 As at 2.44 Å and 3 Cd at 2.62 Å. Br has 3 Cd (1 at 2.79, 1 at 2.87 and 1 at 2.99 Å). The shortest Cd–Cd distance is 3.95 Å.", "Formation energy: −0.517 eV per atom, from hcp Cd (space group P6_3/mmc), grey As (space group R-3m) and solid Br₂ (space group Cmce).", "Magnetism: no moments survive from a start with parallel spins.", "Band gap (PBE): 0.98 eV, direct, at Γ."]}, "run_times": {"this_calculation": ["The learned potential PET-MAD, first guess at the structure, which DFT may not use (72 atoms): 17 s on 4 vCPUs (AMD EPYC).", "PBE single point (72 atoms, 4 k-points, spin-polarised): 94 s on 4 vCPUs (Intel Xeon).", "PBE single point, 2 runs (72 atoms): 19 s (3×3×3 k-mesh) and 35 s (16 k-points) on 16 vCPUs (AMD EPYC).", "PBE relaxation, 2 runs (72 atoms): 22 s (4 k-points, 5 steps) and 28 s (3×3×3 k-mesh, 2 steps) on 16 vCPUs.", "PBE single point with band energies, 2 runs (72 atoms, 3×3×3 k-mesh): 27 s (bands at 2 k-points) and 62 s (bands at 18 k-points) on 16 vCPUs.", "Together these used 59 vCPU-minutes."]}}